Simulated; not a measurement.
{"formula": "La3Co2Si3", "space_group": "P2_1/m", "property": "Bader charges", "method": {"name": "r²SCAN, with Bader's analysis of the density", "program": "our DFT code", "known_error": "In our tests on over 100 crystals, our DFT code's and VASP's mean charges of an element differed by 0.01 e in the median, and by about 0.3 e at most, in perchlorates, where our DFT code's match a calculation with all the electrons."}, "notes": ["Sites are numbered by element in the order of the structure's list, and are given only where an element's atoms differ by 0.05 e or more.", "A Bader charge is not an oxidation state: in a salt it's usually smaller, and in an alloy it also counts how the atoms share the space.", "Our own script averages the atoms' charges, and gives any maximum of the density on a bond between two like atoms of a non-metal or metalloid to those atoms.", "Electrons between the atoms, as in an electride, count as an atom's unless the density has a maximum there.", "The remaining notes are on the crystal's structure and ground state.", "r²SCAN puts the magnetic metals Cr, Fe and Co too low in energy beside many of their compounds, so one that has been made can seem unstable, most of all where that element is among its competing phases.", "r²SCAN can give a metal moments that are too large, or that the real one lacks, and can choose the wrong order."], "caution": "The crystal's structure or ground state is in some doubt; see the notes after the results.", "values": {"mean_charges_e": {"La": 1.29, "Co": -0.71, "Si": -0.81}, "charges_of_unlike_sites_e": {"La1": 1.25, "La2": 1.31, "Si1": -1.25, "Si2": -0.59}, "mean_basin_volumes_Å3": {"La": 23.8, "Co": 16.5, "Si": 22.2}}, "structure": {"cell": {"a": 4.129, "b": 14.243, "c": 6.072, "beta": 106.84}, "sites": [["La", "2e", 0.0988, 0.25, 0.2723], ["La", "4f", 0.4072, 0.1052, 0.8549], ["Co", "4f", 0.3328, 0.5963, 0.5383], ["Si", "2e", 0.7862, 0.25, 0.6522], ["Si", "4f", 0.1225, 0.04, 0.3389]], "relaxed_in": "r²SCAN", "starting_structure": "a guess, made by putting other elements into another crystal's structure, and relaxing or resizing it with learned potentials"}, "ground_state": {"method": "r²SCAN", "program": "our DFT code", "energy_above_hull_meV_per_atom": 106, "magnetic_order": "antiferromagnetic"}, "notes_on_the_results": {"notes": ["The remaining notes are on the crystal's structure and ground state.", "The crystal's relaxation began in space group Cmcm with 16 atoms in the primitive cell, and didn't keep that symmetry.", "Against the structure on which the magnetic orders were first compared, the lowest one's relaxation strains the crystal by up to 2.7% and shifts atoms by up to 0.26 Å."]}, "run_times": {"this_property": ["Our DFT code, r²SCAN single point with Bader charges (32 atoms, 144 k-points, spin-polarised): 5.2 min on 16 vCPUs (AMD EPYC)."]}}